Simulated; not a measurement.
{"series": "Ions by the loss of Cl from NbF2Clₙ, in the gas", "what_changes": "the number of Cl ligands, n", "about": "These values are gathered from the members' own records, and the series may have further members that aren't given here. A pair of members is compared in the methods that have both. The methods disagree on it if two put it in opposite orders, each by more than any stated margin, and it's otherwise too close to tell if one is within that margin. Signs are counted likewise. A percentage is null where the mean size is within the margin. Agreement between methods doesn't show that they're right.", "quantities": [{"quantity": "the threshold at 0 K of dissociative attachment, with the electron on what is lost, in eV", "methods_and_checks": ["A threshold is the least energy that an electron has to bring for the parts at rest, with no barrier or resonance calculated, and a negative one means that the step gives out energy. Single points in PySCF, in a triple-zeta basis with diffuse functions (quadruple zeta for CCSD(T)), on ωB97X-D3(BJ) structures, with a shared spin–orbit shift and, unless the value is vertical, zero-point energy. A member may never have been made. Each ion has the lowest form that any start reached. Other isomers weren't searched for, and may lie lower. Thresholds of attachment aren't checked against measurements."], "members": [{"member": "e⁻ + NbF2Cl → NbF2 + Cl⁻", "ωB97M-V": 0.84, "PBE0-D3(BJ)": 0.85, "r²SCAN-D4": 0.86, "B2GP-PLYP-D3(BJ)": 0.87, "CCSD(T)": 0.81}, {"member": "e⁻ + NbF2Cl2 → NbF2Cl + Cl⁻", "ωB97M-V": 0.47, "PBE0-D3(BJ)": 0.57, "r²SCAN-D4": 0.66, "B2GP-PLYP-D3(BJ)": 0.6, "CCSD(T)": 0.53}, {"member": "e⁻ + NbF2Cl3 → NbF2Cl2 + Cl⁻", "ωB97M-V": -0.48, "PBE0-D3(BJ)": -0.31, "r²SCAN-D4": -0.07, "B2GP-PLYP-D3(BJ)": -0.2, "CCSD(T)": -0.28}], "agreement": {"margin": 0.05, "all methods": {"on_each_member's_sign": {"agree": 3, "disagree": 0}, "on_each_pair's_order": {"agree": 3, "disagree": 0}}, "PBE0-D3(BJ) against ωB97M-V": {"on_each_member's_sign": {"agree": 3, "disagree": 0}, "on_each_pair's_order": {"agree": 3, "disagree": 0}, "mean_difference": 0.0933, "mean_absolute_difference_as_percent_of_the_mean_size": 15.6, "mean_absolute_difference_in_changes_between_members_as_percent_of_their_mean_size": 12.1}, "r²SCAN-D4 against ωB97M-V": {"on_each_member's_sign": {"agree": 3, "disagree": 0}, "on_each_pair's_order": {"agree": 3, "disagree": 0}, "mean_difference": 0.207, "mean_absolute_difference_as_percent_of_the_mean_size": 34.6, "mean_absolute_difference_in_changes_between_members_as_percent_of_their_mean_size": 29.5}, "B2GP-PLYP-D3(BJ) against ωB97M-V": {"on_each_member's_sign": {"agree": 3, "disagree": 0}, "on_each_pair's_order": {"agree": 3, "disagree": 0}, "mean_difference": 0.147, "mean_absolute_difference_as_percent_of_the_mean_size": 24.6, "mean_absolute_difference_in_changes_between_members_as_percent_of_their_mean_size": 18.9}, "CCSD(T) against ωB97M-V": {"on_each_member's_sign": {"agree": 3, "disagree": 0}, "on_each_pair's_order": {"agree": 3, "disagree": 0}, "mean_difference": 0.0767, "mean_absolute_difference_as_percent_of_the_mean_size": 16.2, "mean_absolute_difference_in_changes_between_members_as_percent_of_their_mean_size": 17.4}}}, {"quantity": "the threshold at 0 K of dissociative ionisation, in eV", "methods_and_checks": ["A threshold is the least energy that an electron has to bring for the parts at rest, with no barrier or resonance calculated, and a negative one means that the step gives out energy. Single points in PySCF, in a triple-zeta basis with diffuse functions (quadruple zeta for CCSD(T)), on ωB97X-D3(BJ) structures, with a shared spin–orbit shift and, unless the value is vertical, zero-point energy. A member may never have been made. Each ion has the lowest form that any start reached. Other isomers weren't searched for, and may lie lower. The check that follows covers only the members that are marked as within it. On 16 measured thresholds of dissociative ionisation (of halomethanes, three hydrides and three carbonyls), ωB97M-V is off by a mean of 0.25 eV (2.1%), which passes the limit of 3% that was set beforehand, as do its trends."], "members": [{"member": "e⁻ + NbF2Cl → NbF2⁺ + Cl + 2 e⁻", "ωB97M-V": 12.35, "PBE0-D3(BJ)": 12.48, "r²SCAN-D4": 12.72, "B2GP-PLYP-D3(BJ)": 12.46, "CCSD(T)": 12.5}, {"member": "e⁻ + NbF2Cl2 → NbF2Cl⁺ + Cl + 2 e⁻", "ωB97M-V": 12.44, "PBE0-D3(BJ)": 12.43, "r²SCAN-D4": 12.41, "B2GP-PLYP-D3(BJ)": 12.4, "CCSD(T)": 12.39}, {"member": "e⁻ + NbF2Cl3 → NbF2Cl2⁺ + Cl + 2 e⁻", "ωB97M-V": 11.26, "PBE0-D3(BJ)": 11.24, "r²SCAN-D4": 11.32, "B2GP-PLYP-D3(BJ)": 11.25, "CCSD(T)": 11.26}], "agreement": {"margin": 0.05, "all methods": {"on_each_member's_sign": {"agree": 3, "disagree": 0}, "on_each_pair's_order": {"agree": 2, "disagree": 1}}, "PBE0-D3(BJ) against ωB97M-V": {"on_each_member's_sign": {"agree": 3, "disagree": 0}, "on_each_pair's_order": {"agree": 2, "disagree": 0, "too_close_to_tell": 1}, "mean_difference": 0.0333, "mean_absolute_difference_as_percent_of_the_mean_size": 0.4, "mean_absolute_difference_in_changes_between_members_as_percent_of_their_mean_size": 12.7}, "r²SCAN-D4 against ωB97M-V": {"on_each_member's_sign": {"agree": 3, "disagree": 0}, "on_each_pair's_order": {"agree": 2, "disagree": 1}, "mean_difference": 0.133, "mean_absolute_difference_as_percent_of_the_mean_size": 1.3, "mean_absolute_difference_in_changes_between_members_as_percent_of_their_mean_size": 33.9}, "B2GP-PLYP-D3(BJ) against ωB97M-V": {"on_each_member's_sign": {"agree": 3, "disagree": 0}, "on_each_pair's_order": {"agree": 2, "disagree": 1}, "mean_difference": 0.02, "mean_absolute_difference_as_percent_of_the_mean_size": 0.4, "mean_absolute_difference_in_changes_between_members_as_percent_of_their_mean_size": 12.7}, "CCSD(T) against ωB97M-V": {"on_each_member's_sign": {"agree": 3, "disagree": 0}, "on_each_pair's_order": {"agree": 2, "disagree": 1}, "mean_difference": 0.0333, "mean_absolute_difference_as_percent_of_the_mean_size": 0.6, "mean_absolute_difference_in_changes_between_members_as_percent_of_their_mean_size": 16.9}}}, {"quantity": "the threshold at 0 K of dissociative attachment, with the electron on what remains, in eV", "methods_and_checks": ["A threshold is the least energy that an electron has to bring for the parts at rest, with no barrier or resonance calculated, and a negative one means that the step gives out energy. Single points in PySCF, in a triple-zeta basis with diffuse functions (quadruple zeta for CCSD(T)), on ωB97X-D3(BJ) structures, with a shared spin–orbit shift and, unless the value is vertical, zero-point energy. A member may never have been made. Each ion has the lowest form that any start reached. Other isomers weren't searched for, and may lie lower. Thresholds of attachment aren't checked against measurements."], "members": [{"member": "e⁻ + NbF2Cl → NbF2⁻ + Cl", "ωB97M-V": 3.32, "PBE0-D3(BJ)": 3.55, "r²SCAN-D4": 3.73, "B2GP-PLYP-D3(BJ)": 3.37, "CCSD(T)": 3.23}, {"member": "e⁻ + NbF2Cl2 → NbF2Cl⁻ + Cl", "note": "The doublet of NbF2Cl⁻ lies too close to its quartet to be sure of its spin.", "ωB97M-V": 2.76, "PBE0-D3(BJ)": 2.77, "r²SCAN-D4": 2.96, "B2GP-PLYP-D3(BJ)": 2.85, "CCSD(T)": 2.76}, {"member": "e⁻ + NbF2Cl3 → NbF2Cl2⁻ + Cl", "note": "CCSD(T) is unsure, since its triples move it by 0.67 eV for this value. The singlet of NbF2Cl2⁻ lies too close to its triplet to be sure of its spin.", "ωB97M-V": 1.11, "PBE0-D3(BJ)": 1.32, "r²SCAN-D4": 1.77, "B2GP-PLYP-D3(BJ)": 1.42, "CCSD(T)": 1.31}], "agreement": {"margin": 0.05, "all methods": {"on_each_member's_sign": {"agree": 3, "disagree": 0}, "on_each_pair's_order": {"agree": 3, "disagree": 0}}, "PBE0-D3(BJ) against ωB97M-V": {"on_each_member's_sign": {"agree": 3, "disagree": 0}, "on_each_pair's_order": {"agree": 3, "disagree": 0}, "mean_difference": 0.15, "mean_absolute_difference_as_percent_of_the_mean_size": 6.3, "mean_absolute_difference_in_changes_between_members_as_percent_of_their_mean_size": 10.0}, "r²SCAN-D4 against ωB97M-V": {"on_each_member's_sign": {"agree": 3, "disagree": 0}, "on_each_pair's_order": {"agree": 3, "disagree": 0}, "mean_difference": 0.423, "mean_absolute_difference_as_percent_of_the_mean_size": 17.7, "mean_absolute_difference_in_changes_between_members_as_percent_of_their_mean_size": 20.8}, "B2GP-PLYP-D3(BJ) against ωB97M-V": {"on_each_member's_sign": {"agree": 3, "disagree": 0}, "on_each_pair's_order": {"agree": 3, "disagree": 0}, "mean_difference": 0.15, "mean_absolute_difference_as_percent_of_the_mean_size": 6.3, "mean_absolute_difference_in_changes_between_members_as_percent_of_their_mean_size": 11.8}, "CCSD(T) against ωB97M-V": {"on_each_member's_sign": {"agree": 3, "disagree": 0}, "on_each_pair's_order": {"agree": 3, "disagree": 0}, "mean_difference": 0.0367, "mean_absolute_difference_as_percent_of_the_mean_size": 4.0, "mean_absolute_difference_in_changes_between_members_as_percent_of_their_mean_size": 13.1}}}]}